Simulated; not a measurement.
{"formula": "Sr2(NO3)(OH)3", "space_group": "P-62m", "property": "point defect", "of": {"defect": "F on O's site", "site": ["O", "3f", 0.8102, 0, 0]}, "method": {"name": "r²SCAN supercell at one k-point, searched from several starting structures in PBEsol, corrected for its size, and set against HSE06's band edges", "program": "VASP 6.6.1, with our DFT code for the band edges and the permittivity, and pydefect 0.10.1 for the correction", "known_error": "Twenty donors' levels were 0.15 eV from measured ones on average, but the seven deeper than 0.1 eV were 0.4 off and the worst 1.4, and localised holes were up to 0.8 eV too deep; formation energies were 0.5 eV off for Schottky and Frenkel pairs, nearly all in halides, and a like calculation of neutral oxygen vacancies was 0.8 eV off."}, "notes": ["Charges from +1 to −1 were calculated, in a supercell of 72 atoms whose images lie 9.7 Å apart. There, at one mean-value k-point, away from Γ, VASP relaxed twelve defect structures with PBEsol, and then, with r²SCAN, the best at each charge that the defect held. A relaxation stops, often at its first step in the second functional, once it is predicted to gain under 4 meV more in the first or 8 meV in the second, and that gain is counted. One that runs out of steps may have up to 50 meV left. The size correction (after Kumagai and Oba) uses a static permittivity of 7.8 to 8.8 by axis.", "The remaining notes are on the crystal's structure and ground state.", "The gap in r²SCAN is typically 20 to 30% too narrow, by our tests."], "caution": "Some of these results are doubtful; see the notes after them.", "values": {"host_band_gap_eV": 4.74, "stable_charges": [1, 0, -1], "transition_levels": [{"charges": "+1/0", "above_valence_band_eV": null, "below_conduction_band_eV": null}, {"charges": "0/-1", "above_valence_band_eV": 2.84, "below_conduction_band_eV": 1.91, "kind": "hole localised at the defect"}], "formation_energy_with_fermi_level_at_valence_band_top_eV": {"+1": 1.88, "0": 2.15, "-1": 4.98}, "formation_energy_with_fermi_level_in_mid_gap_eV": 2.15, "growth_for_these_energies": {"chemical_potentials_from_elements_at_0_K_eV": {"F": -3.69, "O": -0.61}, "in_equilibrium_with": ["N₂ gas at 1000 K and 1 bar", "solid Sr(OH)₂ from the Materials Project", "solid SrF₂ from the Materials Project", "solid SrO from the Materials Project"]}, "unpaired_electrons": {"+1": 0, "0": 1, "-1": 0}, "capture_of_a_carrier": {"charge_before": 0, "captures": "electron", "zero_phonon_line_eV": 1.91, "relaxation_energy_eV": 1.38, "mean_phonon_energy_meV": 123, "huang_rhys_factor": 11.2, "classical_barrier_to_nonradiative_capture_eV": 0.05, "emission_peak_if_radiative_eV": null, "emission_width_at_300_K_eV": null}}, "structure": {"cell": {"a": 6.596, "c": 3.555}, "sites": [["Sr", "2c", "1/3", "2/3", 0], ["N", "1a", 0, 0, 0], ["H", "3g", 0.3082, 0, 0.5], ["O", "3f", 0.8102, 0, 0], ["O", "3g", 0.4543, 0, 0.5]], "relaxed_in": "r²SCAN", "starting_structure": "a measured one from the Crystallography Open Database"}, "ground_state": {"method": "r²SCAN", "program": "our DFT code", "energy_above_hull_meV_per_atom": 0, "magnetic_order": "none"}, "notes_on_the_results": {"notes": ["Aligned by the mean electrostatic potential, HSE06's valence-band top lies 0.85 eV below r²SCAN's, and its conduction-band bottom 0.59 eV above r²SCAN's, whose gap is 3.30 eV with the supercell's settings. Unless it is said below, a deep level stays put while those edges move, so its depth changes by that edge's shift.", "The level (+1/0) isn't settled, since if the localised hole comes out too deep, it comes out too near the valence band. The crossing (+1/−1) doesn't depend on that, and lies 1.55 eV above the valence-band top. At the level (0/−1) the hole is localised on and around one N (one with 2 O neighbours). Its energy is taken from the orbital that it empties, in the distorted cell with that orbital filled, since r²SCAN would spread it out, and moves with the valence-band top from r²SCAN to HSE06.", "At a charge of +1, it has 1 N at 1.53 Å, where O had 1 N at 1.25 Å, and lies 0.3 Å off the site. At a charge of −1, it has 2 Sr at 2.37 Å, 4 H at 2.40 to 2.51 Å, 1 N at 2.41 Å and 4 O at 2.75 Å, where O had 1 N at 1.25 Å, 4 O at 2.17 to 2.94 Å and 4 H at 2.51 Å, and lies 0.5 Å off the site, and one N atom has moved 0.7 Å away from the defect's site. At a charge of 0 the defect has the localised hole. 35% of its orbital is on one N, with 54% in all on two O nearby. The N's 2 bonds to O, of 1.27 Å, shorten by 0.05 Å. The angle between those two bonds opens from 114° to 126°.", "By these energies the crystal can't form from H₂, N₂ and O₂ at 1000 K and 1 bar (−0.71 eV for H, −1.03 eV for N and −1.10 eV for O), so the growth that needs the least of those gases is taken, whether or not it is the best.", "At a charge of 0 the defect can capture an electron from the conduction-band bottom, which frees 1.91 eV. The atoms then move, by 1.9 amu^½ Å in mass-weighted distance, and give 1.38 eV to phonons, so the emission peaks at 0.53 eV. Of that relaxation, 0.46 eV is the correction for the cell's size, mostly for the ions' polarisation beyond it. The motion and its forces are only those within the cell. By the forces that set off that motion, the phonons' mean energy is 123 meV, and so the Huang–Rhys factor is 11. That makes the band 0.97 eV wide at half its height in the cold, and 0.98 eV at 300 K. The two states' parabolas cross 0.05 eV up, which is the classical barrier to capture without light. Any error in HSE06's gap passes into these energies. Stiff modes rule the phonons' mean energy, so the Huang–Rhys factor is a lower bound. By these energies so much of what the capture frees goes to phonons that it would hardly give light, so its peak and width are only for information. The electron is taken from its band's edge, though by this method it first traps itself in this crystal, by 1.23 eV, which would lower the zero-phonon line by as much. In our tests in GaN, this method's emission peaks were 0.15 to 0.9 eV too low.", "It didn't settle on every site, so a lower one may have been missed.", "By this method a hole also traps itself in the perfect crystal, by 0.91 eV, so no more than the rest of its depth binds it to the defect.", "These numbers aren't settled, and are only for information. Counted from the valence-band top, the runs put the level (+1/0) at 0.27 eV.", "The supercell's shape and volume were held, and the strain around this F reaches its images, so the formation energies may be too high or too low.", "Only the nearest neighbours are listed, so longer bonds may be left out. HSE06 often makes so wide a gap too narrow, by a few tenths of an eV or, in the widest, by over 2 eV, so levels may lie further from one edge or both than is given, and one just inside the true gap may be missed. The edges' error also passes into the formation energies of charged states, and of those with a shallow or localised carrier."]}, "run_times": {"this_property": ["Our DFT code, r²SCAN single point (12 atoms, 112 k-points): 6 s on 4 vCPUs (AMD EPYC).", "Our DFT code, HSE06 single point with band energies (12 atoms, 54 k-points, bands at 2 k-points): 23 s on 16 vCPUs (AMD EPYC).", "Our DFT code, r²SCAN single point with band energies (12 atoms, 200 k-points, bands at 4 k-points): 7 s on 4 vCPUs (AMD EPYC).", "Our DFT code, r²SCAN DFPT Γ-point phonons, permittivity and Born charges with their ground state (12 atoms, 112 k-points, further k-points of its own for the field's response): 17 s on 16 vCPUs (AMD EPYC).", "pydefect, finite-size charge corrections, 16 runs: 2 to 4 s each on 4 vCPUs, summing to 41 s.", "Its runs, timed or not, include those on the perfect crystal, and any on an element, but not those behind its hull of competing phases."]}}